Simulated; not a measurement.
{"fragment": "OSiO", "formula": "SiO2", "face": "Mo₃Si(110)", "about": "Part of a survey of atoms and small clusters of C, B, Si and P, some with N or O, which a precursor or co-reactant might leave in the thermal atomic layer deposition of Mo3Si on itself. The slab was cut from the crystal at rev-vdW-DF2's lattice (a = 4.891 Å), and is 6.7 Å thick, with its lowest 44% of atoms held and Si outermost. In rev-vdW-DF2 it had the lowest surface energy of 15 endings of 5 low-index faces that aren't polar, each in its smallest cell, at chemical potentials midway between those of the film's equilibria with its two neighbouring solids. In rev-vdW-DF2's tests of this slab with Cl, CO and an adatom, a finer k-mesh than the energies' moved an energy of adsorption by up to 0.008 eV (0.5%), a wider cell (where the site was the same) by 0.005 eV (0.3%), and more held layers by 0.05 eV (3.1%), where the percentages are of those energies' mean size.", "method": "Plane-wave PAW DFT. rev-vdW-DF2 made the structures and vibrations, from starts that learned potentials proposed, and r²SCAN+rVV10, optB88-vdW and RPBE are single points on those structures. optB88-vdW is close kin to rev-vdW-DF2, so their agreement shows little, and RPBE has no dispersion, so it binds large fragments too weakly. A star marks what is adsorbed. Each fragment is alone in its cell on a clean face, where a film that grows is crowded and rough. Energies are electronic, with no zero-point energy unless they say so. The slab is Mo48Si24, with its lowest 32 atoms held, in a cell of 1.35 nm² by 22.5 Å, with a dipole correction. Its k-mesh is 2×2 shifted for structures and 3×3 shifted for energies, which are extrapolated from a Gaussian smearing of 0.2 eV. Each energy had a search for lower electronic states. rev-vdW-DF2's also tested for a magnet, and the other methods have spin only where it found one. Free molecules and solids were relaxed in rev-vdW-DF2 too, in cells and meshes of their own, and each method has one cutoff for them and the slab. Atoms count as bonded within 1.22 times the sum of their covalent radii plus 0.1 Å, and hollows of different stacking aren't told apart. Wavenumbers are with the slab held still, so by the reduced mass the stretch of a bond to one of its atoms is too low, by up to about half where that atom is much the lighter.", "search": "The learned potential PET-MAD relaxed 112 starts, which were made by docking it at random sites. It then tried 64 changes to the lowest. Another learned potential relaxed 144 more starts. DFT relaxed 5 of the proposed structures.", "known_errors": ["Against 9 binding energies of H, O and small molecules on Ru, Rh and Ir, derived from measurements, the mean absolute error was 0.33 eV (29% of the mean size) in rev-vdW-DF2, 0.49 (43%) in r²SCAN+rVV10, 0.33 (29%) in optB88-vdW and 0.29 (25%) in RPBE. In rev-vdW-DF2, all of them were too strong. RPBE's error is mostly that of NH₃ and two alkanes, which it binds too weakly or not at all. In rev-vdW-DF2, 7 differences between them of over 0.2 eV (0.61 on average) were 25% off, and 100% had the right sign. So rev-vdW-DF2 missed our pass mark (0.2 eV and 25%, with differences under 50% off and 85% right in sign). Trends between faces are barely tested. No measured case had a halogen, a precursor or a large ligand, or was on Mo or a compound.", "No measured case had B, Si, P, a bare cluster or a C–C scission, and the error in an energy of formation grows with each atom.", "A random 75 early fragments were searched again, about three times as hard and from another seed. In rev-vdW-DF2 that found a state over 0.1 eV lower (3% of a mean formation energy) in 6 of them, by at most 0.8 eV. The larger ones among them had had about 50 to 65 starts on PET-MAD, where later ones have 112."], "formation_energy_eV": {"reaction": "2 H2O(g) + SiH4(g) → OSiO* + 4 H2(g)", "rev-vdW-DF2": -2.56, "r²SCAN+rVV10": -2.54, "optB88-vdW": -2.65, "RPBE": -1.67, "range": "0.98 eV, 42% of their mean size (0.11 eV without RPBE)", "signs": "agree"}, "in_rev-vdW-DF2": {"bonded": "O to 1 Si (×2); Si to 2 Mo and 2 Si", "bonds_to_the_slab_Å": {"O1–Si(s)": [1.73], "Si2–Mo(s)": [2.47, 2.95], "Si2–Si(s)": [2.51, 2.73], "O3–Si(s)": [1.72]}, "own_bonds_Å": {"O1–Si2": 1.66, "Si2–O3": 1.67}, "bader_charge_e": -1.64, "bader_charges_e": {"O1": -1.62, "Si2": 1.61, "O3": -1.63}, "work_function_eV": {"clean": 4.7, "with_it": 5.01}, "d_band_centre_of_the_bonded_atoms_when_clean_eV": -0.34, "largest_move_of_a_slab_atom_Å": 0.21, "poses_and_their_eV_above_it_on_the_structures_mesh": [["O to 1 Si (×2); Si to 2 Mo and 2 Si", 0.0], ["O to 1 Mo and 1 Si; Si to 3 Mo and 2 Si; O to 1 Si", 0.3], ["O to 1 Si; Si to 3 Mo and 2 Si; O to 1 Mo", 0.75]], "structure_Å": "O1 0.00 0.00 1.62; Si2 1.24 1.01 1.18; O3 2.71 0.36 1.66; Si(s) -0.63 -0.70 0.17; Mo(s) 1.38 -0.01 -1.58; Mo(s) 1.72 2.68 -0.57; Si(s) 3.52 0.70 0.17"}, "run_times": ["a search for a fragment's poses with the learned potential PET-MAD (75 atoms): 320 s on 16 vCPUs (Intel Xeon).", "relaxations with a learned potential, and not DFT (75 atoms): 10 s on one shared H100.", "rev-vdW-DF2 relaxation of a slab, 6 runs (72 to 75 atoms): 31 to 172 s each on 16 vCPUs (AMD EPYC, Intel Xeon).", "rev-vdW-DF2 single point on a slab, with a search for lower electronic states, 3 runs (72 to 75 atoms): 19 to 440 s each on 16 vCPUs (AMD EPYC, Intel Xeon).", "r²SCAN+rVV10 single point on a slab, with a search for lower electronic states, 2 runs (72 to 75 atoms): 95 to 159 s each on 16 vCPUs (AMD EPYC).", "optB88-vdW single point on a slab, with a search for lower electronic states, 2 runs (72 to 75 atoms): 30 to 42 s each on 16 vCPUs (AMD EPYC).", "RPBE single point on a slab, with a search for lower electronic states, 2 runs (72 to 75 atoms): 39 to 47 s each on 16 vCPUs (AMD EPYC).", "rev-vdW-DF2 force constants of an adsorbate by finite differences in the DFT code (75 atoms): 764 s on 16 vCPUs (Intel Xeon)."]}